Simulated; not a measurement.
{"formula": "LiTaO3", "space_group": "R3c", "property": "a dopant's or impurity's charge states, levels and formation energy", "of": {"defect": "B on Ta's site"}, "series": ["Guests on Ta's site in LiTaO3 (R3c)", "B on Ta's site in different crystals"], "results": {"r²SCAN": {"method": {"name": "r²SCAN supercell at one k-point, searched from several starting structures in PBEsol, corrected for its size, and set against HSE06's band edges, with the energies of the states that are stable or nearly so from a larger supercell of 190 atoms", "program": "VASP 6.6.1 for the supercells and the alignment of the band edges, and our DFT code for the host's permittivities, gap in HSE06 and competing phases, with our own scripts for the search, the relaxations and the size correction", "known_error": "As it's run here, against 16 measured levels of s and p elements on a site (12 in Si or Ge), this method was 0.09 eV off on average, or 7% of the gap (34% at worst), where guessing mid-gap is 31% off. That passed our mark. It gave no value for 2 more. The tests of the method as it's run here weren't blind: the calculation, and our rules for which values count, were refined after results on those cases had been seen, though nothing was fitted to them. Formation energies were checked only for 8 interstitial 3d metals in Si, and were 0.43 eV (16%) from measured ones on average, and mostly too low.", "formation_energies": "They are VASP's, all raised by 0.01 eV, which is our DFT code's difference from it on single points at a charge of −2, each with its own elements. That is because VASP's PAW files here are lighter. At a charge of +4 the shifted energy still lies about 0.14 eV above our DFT code's."}, "values": {"host_band_gap_in_HSE06_eV": 5.44, "stable_charges": null, "transition_levels": [{"charges": "+4/+3", "above_valence_band_eV": 0.34, "below_conduction_band_eV": 5.1}, {"charges": "+3/+2", "above_valence_band_eV": null, "below_conduction_band_eV": null}, {"charges": "+2/-2", "above_valence_band_eV": null, "below_conduction_band_eV": null}], "formation_energy_with_fermi_level_at_valence_band_top_eV": {"+4": -1.99, "+3": -1.65, "+2": null, "+1": 2.45, "0": 4.89, "-2": 7.72}, "formation_energy_with_fermi_level_in_mid_gap_eV": 2.29, "growth_for_these_energies": {"favours_the_defect": "most", "chemical_potentials_from_elements_at_0_K_eV": {"B": -4.92, "Ta": -8.31}, "in_equilibrium_with": ["O₂ gas at 1000 K and 1 bar", "solid LiBO₂ from the Materials Project"]}, "unpaired_electrons": {"+4": 0, "+3": 1, "+2": 0, "-2": 0}}, "bader_charges": {"method": "Bader's partition of r²SCAN's density in our DFT code, on VASP's structures and spins, in units of e. They are usually much smaller than formal charges.", "by_the_cell's_charge": {"+4": {"guest": 2.43, "atom_that_it_replaces": 3.05, "nearest_neighbours": [{"element": "O", "count": 3, "mean_charge": -1.48, "in_the_perfect_crystal": -1.32}]}, "+3": {"guest": 2.43, "atom_that_it_replaces": 3.05, "nearest_neighbours": [{"element": "O", "count": 3, "mean_charge": -1.49, "in_the_perfect_crystal": -1.32}]}, "−2": {"guest": 2.42, "atom_that_it_replaces": 3.05, "nearest_neighbours": [{"element": "O", "count": 3, "mean_charge": -1.56, "in_the_perfect_crystal": -1.32}]}}}, "second_code": {"method": "Our DFT code repeated the stable states in r²SCAN as single points on VASP's structures and spins, with its own PAW files and its own energies of the elements. It then searched each for a lower electronic state, with the spin free and the atoms held. The structures, the band edges, any change in a larger supercell and any hydrogen-like estimate are taken from the first calculation, so those aren't checked.", "levels_above_valence_band": {"(+4/+3)": {"VASP_eV": 0.34, "dft_eV": 0.4, "difference_as_percent_of_the_gap": 1.1}}, "formation_energy_from_the_elements_in_mid_gap": {"VASP_eV": 5.66, "dft_eV": 5.67, "difference_as_percent": 0.2}, "search_by_charge": {"+4": "It found no state more than 0.05 eV lower.", "+3": "It found no state more than 0.05 eV lower.", "−2": "It found no state more than 0.05 eV lower."}}, "g0w0": {"method": "Our DFT code ran G₀W₀ from r²SCAN, without spin–orbit coupling, on the host's own cell, with a k-mesh of 3×3×3, and on the defect's closed shells, with the supercell's 80 sites and one k-point. A closed shell's quasiparticle gives the level with the atoms held, and our own code corrects that for the cell's size, taking its charge as a point. VASP's energy of the relaxation that follows is added where an electron leaves, and subtracted where one arrives. A level that takes several electrons at once is the mean of its steps. These levels weren't converged in the cell's size or checked against measurements, and a d or f level can depend strongly on the functional from which G₀W₀ starts.", "host's_gap_eV": 5.8, "levels": {"(+4/+3)": {"r²SCAN's_level_as_percent_of_HSE06's_gap": 6, "doubt": "Our DFT code warned of this quasiparticle, or it mixes several of r²SCAN's orbitals.", "G₀W₀'s_level_above_its_valence_band_eV": 0.01, "as_percent_of_its_gap": 0, "steps": [{"from_charge": 4, "to_charge": 3, "G₀W₀'s_level_with_the_atoms_held_eV": 1.13, "r²SCAN's_relaxation_energy_eV": 0.83, "change_in_a_larger_supercell_eV": -0.29}]}}}}, "HSE06": {"method": {"name": "HSE06 supercell at one k-point, with the atoms relaxed from where r²SCAN left them after a search in PBEsol, and also from where the other hybrid did, and corrected for its size, with r²SCAN's changes of energy in a larger supercell of 190 atoms", "program": "Our DFT code, after the semilocal runs in VASP 6.6.1, with our own scripts for the search, the relaxations and the size correction", "known_error": "As it's run here, against 18 measured levels of s and p elements on a site (13 in Si or Ge), this method was 0.08 eV off on average, or 9% of the gap (36% at worst), and mostly too high, where guessing mid-gap is 32% off. That passed our mark. The tests of the method as it's run here weren't blind: the calculation, and our rules for which values count, were refined after results on those cases had been seen, though nothing was fitted to them."}, "values": {"host_band_gap_eV": 5.43, "stable_charges": null, "transition_levels": [{"charges": "+4/+3", "above_valence_band_eV": 0.14, "below_conduction_band_eV": 5.28}, {"charges": "+3/-2", "above_valence_band_eV": null, "below_conduction_band_eV": null}]}}, "DD-RSH-CAM": {"method": {"name": "DD-RSH-CAM supercell at one k-point, with the atoms relaxed from where r²SCAN left them after a search in PBEsol, and also from where the other hybrid did, and corrected for its size, with r²SCAN's changes of energy in a larger supercell of 190 atoms", "program": "Our DFT code, after the semilocal runs in VASP 6.6.1, with our own scripts for the search, the relaxations and the size correction", "known_error": "As it's run here, against 16 measured levels of s and p elements on a site (13 in Si or Ge), this method was 0.10 eV off on average, or 10% of the gap (42% at worst), and mostly too high, where guessing mid-gap is 31% off. That passed our mark. It gave no value for 2 more. The tests of the method as it's run here weren't blind: the calculation, and our rules for which values count, were refined after results on those cases had been seen, though nothing was fitted to them."}, "values": {"host_band_gap_eV": 6.54, "stable_charges": null, "transition_levels": [{"charges": "+4/+3", "above_valence_band_eV": 1.0, "below_conduction_band_eV": 5.54}, {"charges": "+3/-2", "above_valence_band_eV": null, "below_conduction_band_eV": null}]}}}, "agreement": "This defect has no settled list of stable charges in r²SCAN, HSE06 or DD-RSH-CAM, so the functionals aren't compared on those, or on whether it has donor or acceptor levels. The one level that can be compared is (+4/+3): r²SCAN, HSE06 and DD-RSH-CAM put it 6%, 3% and 15% of the way up their gaps, and differ by 12% of the gap. Levels that aren't settled in r²SCAN, HSE06 and DD-RSH-CAM are left out of this comparison, and may differ more. These results aren't independent: the hybrids start from r²SCAN's structures and spins, or from each other's, and try no other charge, and r²SCAN takes HSE06's band edges.", "formation_energy_from_the_elements_in_mid_gap": {"about": "The guest comes from its element at 0 K, and any atom that it replaces returns to its own, so no compound limits their chemical potentials. The Fermi level is in the middle of HSE06's gap, and each method has its own lowest charge there. The elements have r²SCAN's structures and magnetic orders in each method, but for weak moments and moves worth under 0.05 eV, and any change that r²SCAN found in a larger supercell is added in each. Unless it's noted otherwise, the r²SCAN and rev-vdW-DF2 values are VASP's, shifted by our DFT code's difference from it on single points in r²SCAN. The HSE06 value comes from the same code and supercells as its levels, with no dispersion forces. The rev-vdW-DF2 value comes from single points in VASP on r²SCAN's structures and spins, at each charge within 0.5 eV of the lowest in r²SCAN. HSE06's and rev-vdW-DF2's formation energies haven't been checked against measurements. HSE06's value rests on elemental Ta, and a hybrid is poorly suited to a metal with partly filled d bands.", "r²SCAN": {"program": "VASP, shifted towards our DFT code", "charge": -2, "energy_eV": 5.67}, "HSE06": {"program": "our DFT code", "charge": -2, "energy_eV": 5.57, "by_charge_with_fermi_level_at_valence_band_top_eV": {"−2": 10.99}}, "rev-vdW-DF2": {"program": "VASP, shifted towards our DFT code", "charge": -2, "energy_eV": 5.31}, "agreement": {"on_the_sign": "they agree", "spread_eV": 0.36, "spread_as_percent_of_the_mean_size": 7}}, "explaining_quantities": {"about": "These are for the first supercell, and the charges that came out stable, except those whose energy is only an estimate. Each functional relaxes from the last one's structure, and stops once it's predicted to gain under 8 meV more (16 in r²SCAN, after its first step), so distances may be a few hundredths of an Å off its own minimum, or still the last one's. One k-point can split bonds that should be equal, by as much as 6% for a soft centre in a narrow gap, and so a splitting of that size doesn't show a real distortion. A guest's move off its site may be false too. Orbitals are Kohn–Sham ones at the supercell's one k-point, which misses the band edges, and count from that functional's own valence-band top with no correction for the cell's charge, so they aren't transition levels. The nearest atoms needn't all be bonded.", "host_band_edges_on_r²SCAN's_structure_with_the_mean_potentials_aligned": {"r²SCAN": {"valence_band_top_eV": 0.0, "conduction_band_bottom_eV": 4.33}, "HSE06": {"valence_band_top_eV": -0.72, "conduction_band_bottom_eV": 4.71}}, "host_static_permittivity_in_r²SCAN_principal_values": [34.2, 39.5, 39.5], "r²SCAN": {"moments_and_shares": "within VASP's atomic spheres", "nearest_atoms_of_the_replaced_atom_Å": {"O": [1.92, 1.92, 1.92, 2.06, 2.07, 2.07]}, "by_charge": {"+4": {"is_settled": false, "nearest_atoms_Å": {"O": [1.38, 1.39, 1.39, 2.59, 2.84], "Li": [2.73]}, "guest_off_its_site_Å": 1.41, "largest_move_of_a_host_atom_Å": 1.82, "the_cell's_moment_μB": 0, "highest_filled_orbital": {"eV": -0.01, "percent_on_the_guest": 0}, "lowest_empty_orbital": {"eV": 0.28, "percent_on_the_guest": 0}}, "+3": {"is_settled": false, "nearest_atoms_Å": {"O": [1.38, 1.39, 1.39, 2.59, 2.83], "Li": [2.75]}, "guest_off_its_site_Å": 1.4, "largest_move_of_a_host_atom_Å": 1.82, "the_cell's_moment_μB": 1, "moment_on_the_guest_μB": 0.0, "highest_filled_orbital": {"eV": 0.16, "percent_on_the_guest": 0}, "lowest_empty_orbital": {"eV": 1.74, "percent_on_the_guest": 0}}, "-2": {"is_settled": false, "nearest_atoms_Å": {"O": [1.4, 1.4, 1.4], "Li": [2.94, 2.94, 2.94]}, "guest_off_its_site_Å": 1.05, "largest_move_of_a_host_atom_Å": 0.57, "the_cell's_moment_μB": 0, "highest_filled_orbital": {"eV": 0.21, "percent_on_the_guest": 0}, "lowest_empty_orbital": {"eV": 4.43, "percent_on_the_guest": 0}}}}, "HSE06": {"moments_and_shares": "Hirshfeld's and Voronoi's, in our DFT code", "nearest_atoms_of_the_replaced_atom_Å": {"O": [1.91, 1.91, 1.91, 2.06, 2.06, 2.07]}, "by_charge": {"+4": {"is_settled": false, "nearest_atoms_Å": {"O": [1.37, 1.37, 1.38, 2.61, 2.84], "Li": [2.7]}, "guest_off_its_site_Å": 1.46, "largest_move_of_a_host_atom_Å": 1.79, "the_cell's_moment_μB": 0, "highest_filled_orbital": {"eV": 0.0, "percent_on_the_guest": 0}, "lowest_empty_orbital": {"eV": 1.71, "percent_on_the_guest": 0}}, "+3": {"is_settled": false, "nearest_atoms_Å": {"O": [1.38, 1.38, 1.38, 2.61, 2.87], "Li": [2.69]}, "guest_off_its_site_Å": 1.42, "largest_move_of_a_host_atom_Å": 1.85, "the_cell's_moment_μB": 1, "moment_on_the_guest_μB": 0.0, "highest_filled_orbital": {"eV": 0.16, "percent_on_the_guest": 0}, "lowest_empty_orbital": {"eV": 3.48, "percent_on_the_guest": 0}}, "-2": {"is_settled": false, "nearest_atoms_Å": {"O": [1.39, 1.39, 1.39], "Li": [2.93, 2.94, 2.94]}, "guest_off_its_site_Å": 1.06, "largest_move_of_a_host_atom_Å": 0.58, "the_cell's_moment_μB": 0, "highest_filled_orbital": {"eV": 0.17, "percent_on_the_guest": 0}, "lowest_empty_orbital": {"eV": 5.58, "percent_on_the_guest": 0}}}}, "DD-RSH-CAM": {"moments_and_shares": "Hirshfeld's and Voronoi's, in our DFT code", "nearest_atoms_of_the_replaced_atom_Å": {"O": [1.9, 1.9, 1.91, 2.06, 2.06, 2.06]}, "by_charge": {"+4": {"is_settled": false, "nearest_atoms_Å": {"O": [1.37, 1.37, 1.37, 2.6, 2.83], "Li": [2.7]}, "guest_off_its_site_Å": 1.47, "largest_move_of_a_host_atom_Å": 1.71, "the_cell's_moment_μB": 0, "highest_filled_orbital": {"eV": 0.02, "percent_on_the_guest": 0}, "lowest_empty_orbital": {"eV": 3.7, "percent_on_the_guest": 0}}, "+3": {"is_settled": false, "nearest_atoms_Å": {"O": [1.37, 1.37, 1.37, 2.67, 2.91], "Li": [2.68]}, "guest_off_its_site_Å": 1.44, "largest_move_of_a_host_atom_Å": 1.9, "the_cell's_moment_μB": 1, "moment_on_the_guest_μB": 0.0, "highest_filled_orbital": {"eV": 0.0, "percent_on_the_guest": 0}, "lowest_empty_orbital": {"eV": 5.24, "percent_on_the_guest": 0}}, "-2": {"is_settled": false, "nearest_atoms_Å": {"O": [1.38, 1.38, 1.38], "Li": [2.92, 2.92, 2.92]}, "guest_off_its_site_Å": 1.11, "largest_move_of_a_host_atom_Å": 0.74, "the_cell's_moment_μB": 0, "highest_filled_orbital": {"eV": 0.17, "percent_on_the_guest": 0}, "lowest_empty_orbital": {"eV": 6.7, "percent_on_the_guest": 0}}}}}, "structure": {"host": {"relaxed_in": "r²SCAN", "relaxed_by": "our DFT code", "cell": {"a": 5.137, "c": 13.801}, "sites": [["Li", "6a", 0, 0, 0], ["Ta", "6a", 0, 0, 0.2171], ["O", "18b", 0.0471, 0.3436, 0.286]], "starting_structure": "a measured one from the Crystallography Open Database"}, "defect_in_r²SCAN": {"supercell_vectors_Å": [[5.137, -8.898, 0.0], [-5.137, -8.898, 0.0], [-5.137, -2.966, -9.201]], "the_16_nearest_atoms_from_the_guest_by_charge_Å": {"+4, not settled": [["O", 0.8, 1.13, 0.03], ["O", 0.57, -1.26, -0.02], ["O", -1.38, 0.14, 0.0], ["O", -0.15, 0.06, 2.59], ["Li", -0.02, 0.0, -2.73], ["O", -0.84, -1.06, 2.5], ["O", -0.87, 1.14, 2.62], ["Li", 2.51, -1.53, 0.58], ["Li", -2.59, -1.42, 0.61], ["O", 1.94, 0.09, -2.31], ["Li", 0.03, 2.96, 0.62], ["O", -1.04, 1.68, -2.31], ["O", -0.93, -1.75, -2.33], ["Ta", 2.54, 1.46, -0.92], ["Ta", -0.04, -2.94, -0.93], ["Ta", -2.54, 1.49, -0.91]], "+3, not settled": [["O", 0.81, 1.12, 0.02], ["O", -1.38, 0.14, -0.05], ["O", 0.56, -1.27, -0.03], ["O", -0.15, 0.05, 2.59], ["Li", -0.02, 0.0, -2.75], ["O", -0.93, -1.07, 2.45], ["O", -0.83, 1.23, 2.52], ["Li", -2.53, -1.41, 0.68], ["Li", 2.5, -1.52, 0.56], ["Li", 0.03, 2.93, 0.64], ["O", 1.93, 0.08, -2.3], ["O", -1.04, 1.67, -2.31], ["O", -0.94, -1.74, -2.34], ["Ta", 2.54, 1.46, -0.93], ["Ta", -2.54, 1.49, -0.92], ["Ta", -0.05, -2.94, -0.94]], "-2, not settled": [["O", -0.53, 1.29, 0.05], ["O", 1.39, -0.19, 0.05], ["O", -0.86, -1.11, 0.04], ["Li", 2.51, 1.44, 0.5], ["Li", 0.0, -2.9, 0.49], ["Li", -2.51, 1.45, 0.51], ["O", -1.92, 0.05, 2.25], ["O", 0.92, -1.69, 2.25], ["O", 1.0, 1.64, 2.25], ["Li", 0.0, 0.0, 2.97], ["O", -1.69, 0.11, -2.49], ["O", 0.94, 1.41, -2.49], ["O", 0.75, -1.52, -2.49], ["Li", -2.32, -1.43, -1.65], ["Ta", 0.01, 2.93, 1.25], ["Ta", 2.53, -1.48, 1.25]]}}}, "notes": {"on all the methods": ["Charges from +4 to −2 were calculated, in a supercell of 80 atoms whose images lie 10.3 Å apart. There, at one mean-value k-point, away from Γ, VASP relaxed 142 defect structures with PBEsol, and then, with r²SCAN, the best at each charge that the defect held. A relaxation stops, often at its first step in the second functional, once it is predicted to gain under 4 meV more in the first or 8 meV in the second (16 after its first step), and that gain is counted. One that runs out of steps may have up to 50 meV left. The size correction (after Kumagai and Oba) uses a static permittivity of 34 to 39 by axis. Of the structures in PBEsol, 72 began from random distortions, at charges of +4, +3, +2, +1, −1 and −2, and two of these came to no usable end. Where PBEsol left other forms near the best there, the lowest few were relaxed in r²SCAN too. Last, 13 in PBEsol began from the best structure of a nearby charge, which led to a lower state at a charge of +2. That stage, with its finds carried to nearby charges, lowered the first supercell's own state by 0.55 eV at +4, 0.48 eV at +3 and 0.37 eV at +2.", "This B has no valence electron left to give once the defect's charge is −2, so at +4 the further holes are on the host's atoms.", "Only the nearest neighbours are listed, so longer bonds may be left out.", "Every value leaves out spin–orbit coupling, which in r²SCAN narrows the host's gap by 0.12 eV (3%).", "The host was relaxed with its symmetry kept. On a coarser k-mesh that both codes took, VASP's gap with the supercell's PAW files differs from our DFT code's in HSE06 by −0.098 eV (−1.8%), and in DD-RSH-CAM by −0.198 eV (−3.0%). The conduction-band bottom is set by our DFT code's gap, so depths below it from VASP's cells would change by as much against VASP's own.", "DD-RSH-CAM's share of exact exchange comes from the electronic permittivity in r²SCAN, and wasn't made self-consistent. Fitted to the screening in the random-phase approximation on r²SCAN's bands, its inverse range is 1.42 Å⁻¹.", "The search can still miss a lower structure. In 91 settled defects of a random sample, twelve further random starting structures at each charge that they held lowered the least energy at some Fermi level by over 0.1 eV in 11, in r²SCAN's first supercell. The median of those falls was 0.4 eV (17% of the gap), and the largest 1.9 eV. Counting unstable charges too, 27 of 424 states fell by over 0.1 eV. This record's values include no such further random structures.", "At a charge of +3 and +2, the search's last stage replaced its earlier state, for a gain of under 0.5 eV. That earlier state could still be the lower in a larger supercell or a hybrid.", "To scale any error here, 0.1 eV is 1.8% of this crystal's gap in HSE06. The tests and other runs of ours that the methods' notes cite mostly used earlier builds of the programs."], "on r²SCAN": ["Aligned by the mean electrostatic potential, HSE06's valence-band top lies 0.72 eV below r²SCAN's, and its conduction-band bottom 0.38 eV above r²SCAN's, whose gap is 4.33 eV with the supercell's settings. Unless it is said below, a deep level stays put while those edges move, so its depth changes by that edge's shift.", "With r²SCAN, VASP also relaxed the states that are stable or nearly so in a larger supercell, of 190 atoms whose images lie 13.7 Å apart, and corrected them likewise. That changed their energies by +0.26 eV at +4, −0.03 eV at +3, −0.09 eV at +2, +0.02 eV at +1, +0.03 eV at 0, −0.04 eV at −1 and −0.05 eV at −2. The results include those changes, while the structures and the relaxation that follows a capture are the first cell's. Any other charge takes the change of the nearest one that was repeated. Counting from the valence-band top, the first cell alone gave (+4/+3) at 0.63 eV; (+3/−2) at 1.88 eV. Not all of that is settled. A still larger cell might move (+4/+3) by up to as much again, either way.", "At a charge of −2, it has 3 O at 1.40 Å, where Ta had 6 O at 1.91 to 2.07 Å (of which 3 O are now 3.01 Å away), and lies 1.0 Å off the site. At a charge of +3, with one unpaired electron and 93% of the atoms' spin on three O, it has 3 O at 1.39 Å, where Ta had 6 O at 1.91 to 2.07 Å (of which 3 O are now 2.59 to 2.92 Å away), and lies 1.4 Å off the site, and one O atom has moved 1.8 Å off its site, and two O have formed a bond of 1.35 Å. At a charge of +4, it has 3 O at 1.39 Å, where Ta had 6 O at 1.91 to 2.07 Å (of which 3 O are now 2.59 to 2.99 Å away), and lies 1.4 Å off the site, and one O atom has moved 1.8 Å off its site, and two O have formed a bond of 1.30 Å.", "The following capture's numbers are only for information, and aren't settled, since the energy of one of its two charges isn't. At a charge of +3 the defect can capture an electron from the conduction-band bottom, which frees 3.44 eV. The atoms then move, by 2.8 amu^½ Å in mass-weighted distance, and give 1.43 eV to phonons, so the emission peaks at 2.01 eV. Of that relaxation, 0.44 eV is the correction for the cell's size, mostly for the ions' polarisation beyond it. The motion and its forces are only those within the cell. By the forces that set off that motion, the phonons' mean energy is 86 meV, and so the Huang–Rhys factor is 17. That makes the band 0.83 eV wide at half its height in the cold, and 0.86 eV at 300 K. The two states' parabolas cross 0.71 eV up, which is the classical barrier to capture without light. Any error in HSE06's gap passes into these energies. This capture is at the level (+3/+2), 2.00 eV above the valence-band top and 3.44 eV below the conduction-band bottom. That isn't among the levels above, since the state at a charge of +2 misses being stable by 0.12 eV where it comes nearest. In that state, it has 3 O at 1.40 Å, where Ta had 6 O at 1.91 to 2.07 Å (of which 3 O are now 2.27 to 2.83 Å away), and lies 1.3 Å off the site, and one O atom has moved 1.8 Å off its site, and two O have formed a bond of 1.46 Å.", "The closed shell at a charge of +2 came out unstable beside a stable open one, from whose structure it may not have been started. So a lower form or spin of it may have been missed, and its energy and levels aren't settled.", "These numbers aren't settled, and are only for information. The charges that came out stable are +4, +3 and −2. With the Fermi level at the valence-band top, the formation energy came out at 0.35 eV at a charge of +2. Counted from the valence-band top, the runs put the level (+3/−2) at 1.87 eV.", "With the Fermi level at the valence-band top, the formation energy is 6.17 eV at a charge of −1. By these runs that charge is never stable.", "O₂ is taken as no richer than at 1000 K and 1 bar, and all else is at 0 K. With the Fermi level less than 0.55 eV above the valence-band top, or less than 1.58 eV below the conduction-band bottom, its energy is below zero, so it would form until it had pushed the Fermi level back.", "The level (+4/+3) lies inside r²SCAN's own valence band, and would leave the gap if it moved with that edge to HSE06's. By this method, the last hole at a charge of +4 is bound hardly more deeply, if at all, than one that traps itself in the perfect crystal, which gains 0.79 eV with its self-interaction avoided. So it may belong or pass to the host, and that charge may not be stable. In such a compound of Ta, HSE06's gap may be too wide as well as too narrow, and the levels' depths err with it. The edges' error also passes into the formation energies of charged states, and of those with a shallow or localised carrier.", "At a charge of +4 or +3, some of the holes are in a bond between the host's own O atoms. In r²SCAN the lowest such bond that we found in the perfect crystal, calculated likewise, has its own level (+2/0) 0.78 eV above the valence-band top. The perfect crystal wasn't tried with several such bonds, which may attract each other, so a level at which a second one forms may still be the host's.", "The chemical potentials rest on energies at 0 K in r²SCAN, by our DFT code, of the elements, the host and any competing phases, each relaxed within its symmetry and searched for lower magnetic states in small cells. Those phases were picked from lists of known and predicted crystals by earlier calculations and learned potentials' estimates, so one may have been missed. Unmeasured cells that seem to be only the host with a little of the guest weren't counted.", "The formation energy depends only on the difference between the two chemical potentials, and other pairs may give the same.", "Between the charges +4 and +3 this B's Bader charge changes by only 0.01 e, so the carriers that make that difference probably lie mostly on the host's atoms.", "Between the charges +3 and −2 this B's Bader charge changes by only 0.01 e, so the carriers that make that difference probably lie mostly on the host's atoms."], "on HSE06": ["Our DFT code then relaxed the perfect cell and eleven of the defect's structures in HSE06, on the same lattice. The perfect cell's atoms moved by up to 0.02 Å, which gained 0.08 eV, and the defect's structures were given the same moves beforehand. The valence-band top and the gap of 5.43 eV are HSE06's by our DFT code for the crystal's own cell, whose atoms were relaxed likewise, but on a k-mesh and with its symmetry kept. That narrowed the gap by 0.01 eV.", "The study in r²SCAN has these doubts. The closed shell at a charge of +2 came out unstable beside a stable open one, from whose structure it may not have been started. So a lower form or spin of it may have been missed, and its energy and levels aren't settled. The hybrid started only from its structures and what those became in the other hybrid, so a level beside a charge of +2 isn't settled here either.", "At each structure's end our DFT code searched for a lower electronic state, with the net spin free. The atoms were held in that search, so it can miss a state that is lower only once they have moved. At a charge of +4 the state that counts is that search's, with opposed moments and no net spin, and lies 0.04 eV below the state with no net spin from which the search began, which is part of its gain on relaxing.", "At a charge of +3 the defect was also relaxed from the structure and spin that it has in DD-RSH-CAM, which gave the state that counts, whose gain on relaxing is from there. At a charge of +2 the defect was also relaxed from the structure and spin that it has in DD-RSH-CAM, which gave the state that counts, whose gain on relaxing is from there. At a charge of −2 the defect was also relaxed from the structure and spin that it has in DD-RSH-CAM, which gave no clearly lower state that it holds tightly.", "With r²SCAN, VASP also relaxed the states that are stable or nearly so in a larger supercell, of 190 atoms whose images lie 13.7 Å apart, and corrected them likewise. That changed their energies by +0.26 eV at +4, −0.03 eV at +3, −0.09 eV at +2, +0.02 eV at +1, +0.03 eV at 0, −0.04 eV at −1 and −0.05 eV at −2. HSE06 wasn't run in that cell, and its energies at those charges are given the same changes. A still larger cell might move a level by up to as much again, either way. Any other charge takes the change of the nearest one that was repeated.", "As the Fermi level rises through the gap, the defect's charge seems to go from +4 to +3, then −2. (+4/+3) lies 0.14 eV above the valence-band top and 5.28 eV below the conduction-band bottom. (+3/−2) isn't settled, and came out 2.00 eV above the valence-band top and 3.43 eV below the conduction-band bottom. It takes more than one electron at once (negative U), and there the charge +2 lies 0.08 eV higher, +1 lies 0.41 eV higher, 0 lies 0.96 eV higher and −1 lies 0.58 eV higher.", "Counting from the valence-band top, the study from r²SCAN's energies, in HSE06's gap of 5.44 eV on r²SCAN's structure, has (+4/+3) at 0.34 eV; (+3/−2) at 1.87 eV. Not all of that study's levels are settled.", "At a charge of −2, it has 3 O at 1.39 Å, where Ta had 6 O at 1.90 to 2.07 Å (of which 3 O are now 3.03 Å away), and lies 1.1 Å off the site. At a charge of +3, with one unpaired electron and 79% of the atoms' spin on two O, it has 3 O at 1.38 Å, where Ta had 6 O at 1.90 to 2.07 Å (of which 3 O are now 2.61 to 2.88 Å away), and lies 1.4 Å off the site, and one O atom has moved 1.9 Å off its site, and two O have formed a bond of 1.29 Å. At a charge of +4, it has 3 O at 1.38 Å, where Ta had 6 O at 1.90 to 2.07 Å (of which 3 O are now 2.61 to 2.94 Å away), and lies 1.5 Å off the site, and one O atom has moved 1.8 Å off its site, and two O have formed a bond of 1.24 Å.", "At a charge of +2 it can rearrange, but the best such structure that was found misses being stable by 0.08 eV where it comes nearest: it has 3 O at 1.38 Å, where Ta had 6 O at 1.90 to 2.07 Å (of which 3 O are now 2.66 to 2.94 Å away), and lies 1.4 Å off the site, and one O atom has moved 1.8 Å off its site, and two O have formed a bond of 1.43 Å.", "The defect's own relaxation in HSE06 gained 0.22 eV at +4, 0.06 eV at +3, 0.04 eV at +2, 0.08 eV at +1, 0.04 eV at 0, 0.05 eV at −1 and 0.01 eV at −2.", "The following capture's numbers are only for information, and aren't settled, since one of its two states isn't counted as stable. At a charge of +3 the defect can capture an electron from the conduction-band bottom, which frees 3.35 eV. The atoms then move, by 3.2 amu^½ Å in mass-weighted distance, and give 1.76 eV to phonons, so the emission peaks at 1.59 eV. Of that relaxation, 0.45 eV is the correction for the cell's size, mostly for the ions' polarisation beyond it. The motion and its forces are only those within the cell. By the forces that set off that motion, the phonons' mean energy is 94 meV, and so the Huang–Rhys factor is 19. That makes the band 0.96 eV wide at half its height in the cold, and 0.99 eV at 300 K. The two states' parabolas cross 0.36 eV up, which is the classical barrier to capture without light. Any error in HSE06's gap passes into these energies. This capture is at the level (+3/+2), 2.08 eV above the valence-band top and 3.35 eV below the conduction-band bottom. That isn't among the levels above, since the state at a charge of +2 misses being stable by 0.08 eV where it comes nearest. In that state, it has 3 O at 1.38 Å, where Ta had 6 O at 1.90 to 2.07 Å (of which 3 O are now 2.66 to 2.94 Å away), and lies 1.4 Å off the site, and one O atom has moved 1.8 Å off its site, and two O have formed a bond of 1.43 Å.", "That near the valence-band top, and at so high a charge, (+4/+3) may not lie in the gap at all, given the error of the correction for the cell's size.", "In the study in r²SCAN, the last hole at a charge of +4 is bound hardly more deeply, if at all, than one that traps itself in the perfect crystal, which gains 0.79 eV with its self-interaction avoided. So it may belong or pass to the host, and that charge may not be stable. In such a compound of Ta, HSE06's gap may be too wide as well as too narrow, and the levels' depths err with it.", "The search can miss holes that are trapped on separate anions, and the hybrid was given a further start for them only where its notes say so, on one choice of atoms. So a state with several holes may lie lower than any here, by some tenths of an eV or more, which would move or add levels on the valence band's side.", "At a charge of +4 or +3, some of the holes are in a bond between the host's own O atoms. In HSE06 the lowest such bond that we found in the perfect crystal, calculated likewise, has its own level (+2/0) 0.88 eV above the valence-band top. The perfect crystal wasn't tried with several such bonds, which may attract each other, so a level at which a second one forms may still be the host's."], "on DD-RSH-CAM": ["Our DFT code then relaxed the perfect cell and eleven of the defect's structures in DD-RSH-CAM, on the same lattice. The perfect cell's atoms moved by up to 0.04 Å, which gained 0.30 eV, and the defect's structures were given the same moves beforehand. The valence-band top and the gap of 6.54 eV are DD-RSH-CAM's by our DFT code for the crystal's own cell, whose atoms were relaxed likewise, but on a k-mesh and with its symmetry kept. That narrowed the gap by 0.01 eV. DD-RSH-CAM's share of exact exchange falls from 100% at short range to 22% at long range, which is the inverse of the crystal's electronic permittivity, and is half way between at 0.3 Å. Where a band edge is made of d levels whose shell isn't full, DD-RSH-CAM's gap can be far too wide: by 1 to 3 eV in the monoxides from MnO to NiO (Liu et al., 2020, J. Phys.: Condens. Matter 32, 015502). In our tests it is 0.7 eV too wide in TiO₂, whose shell is empty, and in LiCoO₂, whose cobalt has no moment, it is 6.5 eV where HSE06 gives 4.2.", "The study in r²SCAN has these doubts. The closed shell at a charge of +2 came out unstable beside a stable open one, from whose structure it may not have been started. So a lower form or spin of it may have been missed, and its energy and levels aren't settled. The hybrid started only from its structures and what those became in the other hybrid, so a level beside a charge of +2 isn't settled here either.", "At each structure's end our DFT code searched for a lower electronic state, with the net spin free. The atoms were held in that search, so it can miss a state that is lower only once they have moved. At a charge of +4 the state that counts is that search's, with opposed moments and no net spin, and lies 0.42 eV below the state with no net spin from which the search began, which is part of its gain on relaxing.", "At a charge of +3 the defect was also relaxed from the structure and spin that it has in HSE06, which gave no clearly lower state that it holds tightly. At a charge of +2 the defect was also relaxed from the structure and spin that it has in HSE06, which gave no clearly lower state that it holds tightly. At a charge of −2 the defect was also relaxed from the structure and spin that it has in HSE06, which gave no clearly lower state that it holds tightly.", "With r²SCAN, VASP also relaxed the states that are stable or nearly so in a larger supercell, of 190 atoms whose images lie 13.7 Å apart, and corrected them likewise. That changed their energies by +0.26 eV at +4, −0.03 eV at +3, −0.09 eV at +2, +0.02 eV at +1, +0.03 eV at 0, −0.04 eV at −1 and −0.05 eV at −2. DD-RSH-CAM wasn't run in that cell, and its energies at those charges are given the same changes. A still larger cell might move a level by up to as much again, either way. Any other charge takes the change of the nearest one that was repeated.", "As the Fermi level rises through the gap, the defect's charge seems to go from +4 to +3, then −2. (+4/+3) lies 1.00 eV above the valence-band top and 5.54 eV below the conduction-band bottom. (+3/−2) isn't settled, and came out 2.80 eV above the valence-band top and 3.74 eV below the conduction-band bottom. It takes more than one electron at once (negative U), and there the charge +2 lies 0.05 eV higher, +1 lies 0.49 eV higher, 0 lies 1.10 eV higher and −1 lies 0.37 eV higher.", "Counting from the valence-band top, the study from r²SCAN's energies, in HSE06's gap of 5.4 eV, has (+4/+3) at 0.34 eV; (+3/−2) at 1.87 eV. That puts (+4/+3) 5.10 eV and (+3/−2) 3.56 eV below HSE06's conduction-band bottom. Not all of that study's levels are settled.", "At a charge of −2, it has 3 O at 1.38 Å, where Ta had 6 O at 1.90 to 2.07 Å (of which 3 O are now 3.09 Å away), and lies 1.1 Å off the site, and one Li atom has moved 0.7 Å towards the defect's site. At a charge of +3, with one unpaired electron and 87% of the atoms' spin on two O, it has 3 O at 1.37 Å, where Ta had 6 O at 1.90 to 2.07 Å (of which 3 O are now 2.67 to 2.92 Å away), and lies 1.4 Å off the site, and one O atom has moved 1.9 Å off its site, and two O have formed a bond of 1.26 Å. At a charge of +4, it has 3 O at 1.37 Å, where Ta had 6 O at 1.90 to 2.07 Å (of which 3 O are now 2.60 to 2.90 Å away), and lies 1.5 Å off the site, and one O atom has moved 1.7 Å off its site, and two O have formed a bond of 1.26 Å.", "At a charge of +2 it can rearrange, but the best such structure that was found misses being stable by 0.05 eV where it comes nearest: it has 3 O at 1.37 Å, where Ta had 6 O at 1.90 to 2.07 Å (of which 3 O are now 2.72 to 2.98 Å away), and lies 1.4 Å off the site, and one O atom has moved 1.8 Å off its site, and two O have formed a bond of 1.41 Å.", "The defect's own relaxation in DD-RSH-CAM gained 0.79 eV at +4, 0.22 eV at +3, 0.28 eV at +2, 0.18 eV at +1, 0.16 eV at 0, 0.13 eV at −1 and 0.11 eV at −2.", "The following capture's numbers are only for information, and aren't settled, since one of its two states isn't counted as stable. At a charge of +3 the defect can capture an electron from the conduction-band bottom, which frees 3.69 eV. The atoms then move, by 3.5 amu^½ Å in mass-weighted distance, and give 2.03 eV to phonons, so the emission peaks at 1.66 eV. Of that relaxation, 0.47 eV is the correction for the cell's size, mostly for the ions' polarisation beyond it. The motion and its forces are only those within the cell. By the forces that set off that motion, the phonons' mean energy is 97 meV, and so the Huang–Rhys factor is 21. That makes the band 1.05 eV wide at half its height in the cold, and 1.07 eV at 300 K. The two states' parabolas cross 0.34 eV up, which is the classical barrier to capture without light. Any error in DD-RSH-CAM's gap passes into these energies. This capture is at the level (+3/+2), 2.85 eV above the valence-band top and 3.69 eV below the conduction-band bottom. That isn't among the levels above, since the state at a charge of +2 misses being stable by 0.05 eV where it comes nearest. In that state, it has 3 O at 1.37 Å, where Ta had 6 O at 1.90 to 2.07 Å (of which 3 O are now 2.72 to 2.98 Å away), and lies 1.4 Å off the site, and one O atom has moved 1.8 Å off its site, and two O have formed a bond of 1.41 Å.", "In the study in r²SCAN, the last hole at a charge of +4 is bound hardly more deeply, if at all, than one that traps itself in the perfect crystal, which gains 0.79 eV with its self-interaction avoided. So it may belong or pass to the host, and that charge may not be stable.", "The search can miss holes that are trapped on separate anions, and the hybrid was given a further start for them only where its notes say so, on one choice of atoms. So a state with several holes may lie lower than any here, by some tenths of an eV or more, which would move or add levels on the valence band's side.", "At a charge of +4 or +3, some of the holes are in a bond between the host's own O atoms. In DD-RSH-CAM the lowest such bond that we found in the perfect crystal, calculated likewise, has its own level (+2/0) 1.66 eV above the valence-band top. The perfect crystal wasn't tried with several such bonds, which may attract each other, so a level at which a second one forms may still be the host's."]}, "run_times": ["HSE06 single point, with a search for lower states, in our DFT code, 2 runs (80 atoms): 208 to 491 s each on 8 vCPUs (AMD EPYC, Intel Xeon).", "HSE06 relaxation, with a search for lower states, in our DFT code, 12 runs (80 atoms): 502 to 3,237 s each on 8 vCPUs (AMD EPYC, Intel Xeon).", "HSE06 band edges of the host in our DFT code (10 atoms): 16 s on 16 vCPUs (AMD EPYC).", "HSE06 relaxation of the host's own cell in our DFT code (10 atoms): 72 s on 8 vCPUs (Intel Xeon).", "HSE06 band edges of the host in our DFT code (10 atoms): 183 s on 8 vCPUs (Intel Xeon).", "DD-RSH-CAM single point, with a search for lower states, in our DFT code, 2 runs (80 atoms): 269 to 1,283 s each on 8 vCPUs (AMD EPYC, Intel Xeon).", "DD-RSH-CAM relaxation, with a search for lower states, in our DFT code, 13 runs (80 atoms): 509 to 4,333 s each on 8 vCPUs (AMD EPYC, Intel Xeon).", "DD-RSH-CAM band edges of the host in our DFT code (10 atoms): 32 s on 16 vCPUs (AMD EPYC).", "DD-RSH-CAM relaxation of the host's own cell in our DFT code (10 atoms): 115 s on 8 vCPUs (AMD EPYC).", "DD-RSH-CAM band edges of the host in our DFT code (10 atoms): 120 s on 8 vCPUs (AMD EPYC).", "HSE06 single point of a reference in our DFT code, 2 runs (1 to 12 atoms): 20 to 27 s each on 8 vCPUs (AMD EPYC).", "r²SCAN single point, with a search for lower states, in our DFT code, 4 runs (80 atoms): 61 to 142 s each on 8 vCPUs (AMD EPYC, Intel Xeon).", "r²SCAN single point of a reference in our DFT code, 2 runs (1 to 12 atoms): 4 s each on 8 vCPUs (AMD EPYC).", "G₀W₀ of the host in our DFT code (10 atoms): 7 s on 16 vCPUs (AMD EPYC).", "G₀W₀ of a doped supercell in our DFT code, 4 runs (80 atoms): 61 to 279 s each on 16 vCPUs (AMD EPYC, Intel Xeon)."]}